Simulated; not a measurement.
{"formula": "K2AgSbS4", "space_group": "Pnn2", "property": "point defect", "of": {"defect": "S vacancy", "site": ["S", "4c", 0.2182, 0.577, 0.64]}, "method": {"name": "DD-RSH-CAM supercell at one k-point, with the atoms held where r²SCAN+rVV10 left them after a search in PBEsol, and corrected for its size", "program": "VASP 6.6.1, with our DFT code for the band gap and the permittivities, and pydefect 0.10.1 for the correction", "known_error": "Seven anion vacancies' levels were 0.2 eV from measured ones on average."}, "notes": ["Charges from +2 to 0 were calculated, in a supercell of 64 atoms whose images lie 12.9 Å apart. There, at one mean-value k-point, away from Γ, VASP relaxed eight defect structures with PBEsol, and then, with r²SCAN+rVV10, the best at each charge that the defect held. A relaxation stops, often at its first step in the second functional, once it is predicted to gain under 4 meV more in the first or 8 meV in the second, and that gain is counted. One that runs out of steps may have up to 50 meV left. The size correction (after Kumagai and Oba) uses a static permittivity of 8.4 to 8.9 by axis. Of three sites it is on the one that is lowest at a charge of +2, by 0.01 and 0.04 eV in PBEsol. Its other charges were started only there, and on another site its levels may differ. Of the four sites that S has, only three were calculated.", "The remaining notes are on the crystal's structure and ground state.", "r²SCAN+rVV10 puts Cu's and Ag's filled d levels too high, so such a compound's gap is typically 0.6 to 1.1 eV too narrow, and can close."], "caution": "Some of these results are doubtful; see the notes after them.", "values": {"host_band_gap_eV": 3.1, "stable_charges": [0], "further_charges_may_be_stable": true, "transition_levels": []}, "structure": {"cell": {"a": 10.212, "b": 10.494, "c": 7.852}, "sites": [["K", "2a", 0, 0, 0], ["K", "2b", 0, 0.5, 0.3376], ["K", "4c", 0.2548, 0.2291, 0.4994], ["Ag", "2a", 0, 0, 0.5125], ["Ag", "2b", 0, 0.5, 0.7968], ["Sb", "4c", 0.2281, 0.7742, 0.5001], ["S", "4c", 0.0449, 0.7974, 0.3196], ["S", "4c", 0.075, 0.2783, 0.8438], ["S", "4c", 0.2145, 0.9486, 0.6881], ["S", "4c", 0.2182, 0.577, 0.64]], "relaxed_in": "r²SCAN+rVV10", "starting_structure": "a measured one from the Crystallography Open Database"}, "ground_state": {"method": "r²SCAN+rVV10", "program": "our DFT code", "energy_above_hull_meV_per_atom": 2, "magnetic_order": "none"}, "notes_on_the_results": {"notes": ["VASP then ran DD-RSH-CAM on one of the defect's structures and on the perfect cell, with the atoms held. Those are the states that were stable in r²SCAN or might become so, and the hybrid hasn't tested any other charge. The valence-band top is the perfect cell's highest level, moved by r²SCAN's step from its k-point to the true top, and the gap of 3.1 eV is DD-RSH-CAM's by our DFT code. These values leave out spin–orbit coupling, which hardly changes the ground state's gap. DD-RSH-CAM's share of exact exchange falls from 100% at short range to 22% at long range, which is the inverse of the crystal's electronic permittivity, and is half way between at 0.4 Å.", "The defect seems to be neutral at every Fermi level, with no level found in the gap. No positive state was found to be stable in the gap. No negative state was found to be stable in the gap.", "Counting from the valence-band top, the study from r²SCAN+rVV10's energies, in HSE06's gap of 2.2 eV, has no level in the gap.", "At a charge of 0, its nearest Sb (at first 2.35 Å away) moves about 0.3 Å inwards, and its nearest Ag (at first 2.67 Å away) moves about 0.25 Å outwards.", "At a charge of 0, DD-RSH-CAM leaves a force of 1.1 eV/Å, net of any in the perfect cell, on an atom, so that state might gain up to some tenths of an eV by relaxing.", "No run was made at a negative charge, since the search stops where PBEsol shows no level of the defect's own for more electrons, so such a state isn't ruled out.", "The study in r²SCAN has these doubts, which the hybrid hasn't tested. A separate search, for the crystal's doping limits, found this defect lower, with a formation energy at the valence-band top of 4.48 eV at a charge of −2, though perhaps on another site. So a stable charge or a level may be missing or wrong here."]}, "run_times": {"this_property": ["Our DFT code, r²SCAN DFPT permittivity and Born charges with their ground state (32 atoms, 24 k-points, further k-points of its own for the field's response): 2.8 min on 16 vCPUs (Intel Xeon).", "Our DFT code, RPA@r²SCAN dielectric matrix at one q-point with its ground state (32 atoms, 1 k-point, 3,510 empty bands, 100 eV screening cutoff): 5.5 min on 16 vCPUs (Intel Xeon).", "Our DFT code, DD-RSH-CAM single point (32 atoms, 12 k-points): 4.1 min on 32 vCPUs (Intel Xeon).", "Our DFT code, DD-RSH-CAM's screened stand-in single point with band energies (32 atoms, 12 k-points, bands at 2 k-points): 4.6 min on 32 vCPUs (Intel Xeon).", "Our DFT code, r²SCAN single point (32 atoms, 3×3×3 k-mesh): 34 s on 4 vCPUs (AMD EPYC).", "Our DFT code, r²SCAN single point (32 atoms, 54 k-points): 22 s on 16 vCPUs (AMD EPYC).", "Our DFT code, r²SCAN single point with band energies, 3 runs (32 atoms): from 17 s (36 k-points, bands at 4 k-points) to 43 s (3×3×3 k-mesh, bands at 47 k-points) on 16 vCPUs, summing to 85 s.", "Our DFT code, HSE06 single point with band energies (32 atoms, 12 k-points, bands at 2 k-points): 3.9 min on 32 vCPUs (Intel Xeon).", "Our DFT code, r²SCAN DFPT Γ-point phonons, permittivity and Born charges with their ground state (32 atoms, 24 k-points, further k-points of its own for the field's response): 3.7 min on 16 vCPUs (AMD EPYC).", "pydefect, finite-size charge corrections, 5 runs: 2 s each on 4 vCPUs (Intel Xeon), summing to 10 s.", "Its runs, timed or not, include those on the perfect crystal, and the semilocal search for the defect's structures."]}}